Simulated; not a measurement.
{"film": "amorphous In–Al–Zn oxide (In:Al:Zn = 3:1:2)", "defect": "one added H", "series": "Added H atoms in amorphous In–Al–Zn oxide (In:Al:Zn = 3:1:2), from site to site", "method": "Plane-wave PAW DFT in our DFT code, at the one k-point (¼, ¼, ¼) and at the film's own fixed lattice. r²SCAN found the structures, with the middle of a smooth cutoff at 330 eV in the searches and then at 540 eV. HSE06, DD-PBE0 and HISS are single points at those structures, at 510 eV. DD-PBE0 has 1/ε∞ = 0.274 of exact exchange, by the film's calculated ε∞, and HISS is a double range-separated hybrid. An even number of electrons was relaxed without spin, and then tested for a lower magnetic state in r²SCAN, but in the hybrids only at saddles with a narrow gap. \"HSE06, relaxed\" is no single point, but has each structure converged again in HSE06. At each charge DFT relaxed starting structures about the site, and for a full shell that stayed there a learned potential proposed more. The lowest form at the site was taken, which needn't be the lowest in the cell. Where hops were searched, it then settled, step by step, into any lower minimum that it reaches with its electrons kept, either over less than 0.2 eV or, if that minimum is no hop away, by a way no higher than its lowest hop. Values are for the settled form unless they say otherwise. H was searched throughout one sphere, of radius 3.5 Å about an O, so its forms lie at different places. At +1 it's a hydroxyl. At −1 it was searched as H⁻ on metal, and separately as a hydroxyl beside two electrons that metals trap within 4.2 Å of the H, and a level takes the lower of those in each method unless it says otherwise. That second search mostly began by drawing two metals together as the O between them made way, or by making room for a lone pair on any Sn, Sb or Ge. It had no learned potential, hops or settling, so how fast its form arises is unknown, and charge 0 wasn't started from it. A formation energy has the Fermi level at the conduction edge, counts O from ½O₂ and H from ½H₂ at rest, and has Kumagai and Oba's correction for a charge's images. A level (q/q′) is the Fermi level at which those charges tie. Levels are counted from the same method's conduction edge in the perfect cell, with its atoms at rest, so a negative one is in the gap and a positive one in the band. That edge is at Γ, from a 2×2×2 mesh. Electrons that spread over more than a quarter of the atoms are the band's, and give no value. Atoms' shares and charges, lengths and harmonic wavenumbers are r²SCAN's. A free energy adds the ideal gas and three modes for each atom that comes or goes, and no other change in the film's vibrations or edges. To see whether the glass itself had relaxed, each full shell's form was undone, with any missing O put back in the best of up to 25 holes. A form one hop away wasn't, and may include such a gain. It's the end of one of the lowest few hops, and others may end lower. A metal counts as bonded to O and to H within 2.65 and 2.45 Å for In, 2.35 and 2.2 Å for Al and 2.5 and 2.25 Å for Zn. A bond to O is broken or made if it passes that by 0.15 Å on both sides. Coordinates are in Å from the O, the vacant site, the H or the middle of two H.", "film's_making": "The film is modelled by 6 cubic and periodic cells of 154 atoms, with no surface and no hydrogen of their own. They're fully oxidised (In at +3, Al at +3, Zn at +2), so no cation dopes them, and they have no carriers. A learned potential cooled each from a melt, at 30 K/ps from 1,900 to 700 K, at no pressure. Its cations began mixed at random, and cells so small can't show whether they would separate. r²SCAN relaxed the cells to zero pressure, though a cube keeps a shear stress, mostly of 1 to 2 GPa, and aged them: it put a vacancy (neutral, and +2) or a proton at each O, or a hydride beside each metal atom, relaxed, undid that and relaxed again, and kept forms that were over 0.04 eV lower with no O–O or metal–metal bond. A wider search can still find lower ones. A sputtered or ALD film isn't made so, and its structure may differ.", "known_errors": "A random sample of defects was repeated, across some tens of amorphous oxides of In or Sn with various other cations. At the same structures, 34 r²SCAN levels differed in VASP by 0.03 eV, and 70 formation energies by 0.05 (root mean squares; 2 and 4% of the gap). From each method's conduction edge, 136 levels lay on average 0.53 eV higher in r²SCAN than in the RPA with G₀W₀'s edge, and 0.38 higher in HSE06 (20 and 14% of G₀W₀'s gap). DD-PBE0's and HISS's differed from the RPA's by 2 and 4% of it (root mean squares), though their gaps are 19 and 23% wider. None of those was a one-electron level, or that of a hydroxyl's own search. At 16 sites in ten oxides with other cations than In, Ga and Zn, about 50% more starts were added to r²SCAN's search for a hydroxyl at −1. Fourteen kept their energy within 0.05 eV. One came out 0.09 eV higher, and one 0.74 lower, which lowers its level by about a third of r²SCAN's gap. The following tests are of the same methods in amorphous In–Ga–Zn oxides. At 34 sites r²SCAN's search was repeated with twice the effort and another seed. Of their 60 forms, 49 kept their energy within 0.05 eV. Seven came out lower, by up to 0.4 eV (about 30% of r²SCAN's gap), and four higher, by up to 0.75. Forms in five compositions were relaxed again in cells eight times as large, in r²SCAN at the lower cutoff and with no new search. Some bare vacancies then gave their electrons to the band, and fell by 0.4 to 1.5 eV (30% of r²SCAN's gap or more), so the small cell can hold forms that a film wouldn't. They were all three neutral ones whose filled level lay within 0.3 eV of the conduction edge, three of 13 from there to 0.7, and seven of nine at +1 within 0.6, but none of 13 deeper forms. With electrons kept at the defect, 39 levels moved by 0.05 eV (root mean square; 4% of that gap), and 81 formation energies by 0.06, but 20 others, in which more than five atoms move over 0.5 Å, by 0.18 (15%). Those tests were made before the hydroxyl was searched at −1. With about twice the starts its energy stayed within 0.05 eV at 17 of 24 sites, fell at six, by up to 0.3 eV (about 25% of r²SCAN's gap), and rose at one, by 0.4. A site then also starts from the whole cell's other minima, which lowered about one in eight, by a median of 0.3 eV and up to 1.2. Others may be missed by as much. In cells eight times as large, 20 forms with two electrons trapped beside one H were relaxed again too. Five of the nine whose filled level lay over r²SCAN's conduction edge or within 0.3 eV of it gave them to the band, but none of 11 deeper ones. With their electrons kept, their levels moved by 0.05 eV (root mean square; 3% of r²SCAN's gap). With the hydroxyl, 13 r²SCAN levels differed in VASP by 0.02 eV (2% of the gap), and 11 lay on average 0.57 eV over the RPA's, HSE06's 0.36 over, DD-PBE0's 0.04 under and HISS's 0.06 over (19, 12, 1 and 2% of G₀W₀'s gap). The correction for images puts its whole charge at the H, which by a model of two point charges lowers its level by about 0.02 eV.", "lab_check": "Nothing that this method gives for defects in this film has been checked against measurements. Against six measured amorphous oxides with Sn or Mg, HSE06's gaps were on average 31% too narrow, and HISS's and DD-PBE0's 12 and 15% off (root mean squares). What follows is of the same method in oxides of In, Ga and Zn alone. We found no measured thermodynamic level or formation energy of this defect in an amorphous film, so those and their trends with composition are unchecked. r²SCAN and HSE06 make H a shallow donor in crystalline ZnO, In₂O₃ and β-Ga₂O₃, as H or muonium is observed to be, while DD-PBE0 and HISS put its (+1/−1) level 0.3 eV under β-Ga₂O₃'s conduction edge. In dense amorphous InGaZnO₄ each method makes the lowest H⁺ stabler than the lowest H⁻ up to the conduction edge, in all eight cells, and in HSE06 no neutral atom was stable at any of 58 sites, as measured carriers and muons imply. A hydroxyl beside two trapped electrons, which was searched after that check, is stabler than the cell's lowest H⁺ at the edge in one of them in DD-PBE0 and HISS, and in none in r²SCAN or HSE06. With no bar set, H⁻'s filled level there (at the 50 or so sites where it stood out from the valence band) was on average 27% shallower in HSE06 than a measured state that grows with H but may be OH's, and 3 to 6% deeper in HISS and DD-PBE0. Five of hydrogen's harmonic wavenumbers in crystalline ZnO and In₂O₃ were 5.3% from measured ones in r²SCAN (root mean square, with the stretches' anharmonicity taken out), which just misses our bar of 5%. HSE06's gap of amorphous InGaZnO₄ is 21% under measured ones, and DD-PBE0's and HISS's are 8 to 9% over.", "cell": {"atoms": "In33 Al11 Zn22 O88", "side_Å": 12.54, "film's_density_g/cm³": 5.88}, "site": "cell 2, site 83, an O that was chosen at random, apart from its cell's others", "cell's_gap_eV": {"r²SCAN": 1.33, "HSE06": 2.41, "DD-PBE0": 3.34, "HISS": 3.33, "HSE06, relaxed": 2.46}, "calculated_static_permittivity_in_the_correction": 13.8, "charges": [{"charge": "+1", "starting_structures": "51, of which 6 went to another place or bonding", "hydrogen_is": "a hydroxyl", "hydrogen": [{"nearest_O_Å": 0.99, "next_O_Å": 1.75, "between_those_O_Å": 2.73, "nearest_O's_metals": "Zn at 2.04 Å (5 O), In at 2.22 Å (6 O), In at 2.26 Å (5 O)", "Bader_charge_e": 0.61}], "from_the_chosen_site_Å": 1.9, "film's_change": {"furthest_move": "Zn by 1.32 Å", "move_over_0.5_Å": "2 Zn and 1 O", "bonds_broken": "2 Zn–O", "bonds_made": "2 Zn–O"}, "atoms_within_3.5_Å_xyz": "H 0.00 0.00 0.00; O 0.09 0.79 -0.59; O -0.27 -1.22 1.22; Zn -1.72 1.60 -0.06; In 2.21 1.42 -0.55; Zn 1.31 -0.81 2.24; In -0.03 -2.74 -0.15; O 1.75 -1.99 -1.02; In -0.17 0.82 -2.83; O 2.68 0.30 1.20; O -0.97 2.42 1.56; O -3.02 0.24 0.62; In -2.28 -1.40 1.95; O -2.20 1.02 -2.30; O 1.88 0.99 -2.69", "H's_wavenumbers_cm⁻¹": [3213, 1070, 873], "formation_energy_eV": {"r²SCAN": -0.96, "HSE06": -0.88, "DD-PBE0": -0.52, "HISS": -0.64, "HSE06, relaxed": -0.84}, "of_which_the_images'_correction_in_r²SCAN_eV": 0.12, "to_add_for_a_free_energy_eV": {"for its H, against 0.05 bar of H₂": {"100 °C": 0.44}}}, {"charge": "0", "searched_without": "any start from the hydroxyl beside trapped electrons, which with one electron may be a form too, and the lowest", "starting_structures": "2, of which 1 gave electrons to the conduction band", "hydrogen_is": "H on metal", "hydrogen": [{"nearest_O_Å": 2.514, "its_metals": "Zn at 1.75 Å (3 O)", "Bader_charge_e": -0.16}], "from_the_chosen_site_Å": 3.29, "film's_change": {"furthest_move": "Zn by 0.71 Å", "move_over_0.5_Å": "1 Zn", "bonds_broken": "1 Zn–O", "bonds_made": "1 Zn–O"}, "formation_energy_eV": {"r²SCAN": 1.98, "HSE06": 2.33, "DD-PBE0": 2.35, "HISS": 2.44}}, {"charge": "−1", "searched_as": "H⁻ on metal", "starting_structures": "45, of which 13 gave electrons to the conduction band", "hydrogen_is": "H on metal", "hydrogen": [{"nearest_O_Å": 2.678, "its_metals": "Zn at 1.70 Å (3 O), In at 2.03 Å (5 O)", "Bader_charge_e": -0.48}], "from_the_chosen_site_Å": 2.93, "film's_change": {"furthest_move": "Zn by 1.05 Å", "move_over_0.5_Å": "1 Zn", "bonds_broken": "3 Zn–O", "bonds_made": "2 Zn–O"}, "atoms_within_3.5_Å_xyz": "H 0.00 0.00 0.00; Zn -1.21 1.20 -0.05; In 1.45 -0.99 1.02; O -0.37 -1.96 1.78; O -0.54 2.49 -1.33; O -2.88 0.12 -0.07; O 1.66 -2.26 -0.77; O -1.31 1.83 1.88; In -2.24 -1.63 0.99; O 1.68 0.39 -2.42; O 1.33 0.25 2.68; O 1.77 2.53 0.52; In 1.52 2.32 -1.58; O -2.04 -2.41 -1.02; In -0.65 0.15 3.26; Zn 0.11 3.13 1.29; O 3.37 -0.48 0.24", "H's_wavenumbers_cm⁻¹": [1429, 722, 615], "highest_filled_Kohn–Sham_level_with_over_8%_on_H,_where_near_or_over_the_valence_edge_eV": {"r²SCAN": -1.21, "HSE06": -2.19, "DD-PBE0": -3.1, "HISS": -3.03, "HSE06, relaxed": -2.2}, "formation_energy_eV": {"r²SCAN": 0.77, "HSE06": 0.71, "DD-PBE0": 0.31, "HISS": 0.35, "HSE06, relaxed": 0.66}, "of_which_the_images'_correction_in_r²SCAN_eV": 0.08, "to_add_for_a_free_energy_eV": {"for its H, against 0.05 bar of H₂": {"100 °C": 0.29, "250 °C": 0.4}}}, {"charge": "−1", "searched_as": "a hydroxyl beside two trapped electrons", "starting_structures": "99, of which 47 gave electrons to the conduction band, 25 went to another place or bonding and 7 trapped their charge elsewhere in the film", "hydrogen_is": "a hydroxyl", "hydrogen": [{"nearest_O_Å": 0.976, "next_O_Å": 2.25, "between_those_O_Å": 3.16, "nearest_O's_metals": "Zn at 2.00 Å (4 O), In at 2.24 Å (6 O), In at 2.37 Å (4 O)", "Bader_charge_e": 0.6}], "trapped_electrons": {"of_the_highest_filled_level": "In with 4 O has 22% (and gains 0.68 e), Zn with 3 O has 15% (and gains 0.34 e)", "closest_of_those_metals": "In–Zn at 2.81 Å, against 4.89 in the perfect film"}, "from_the_chosen_site_Å": 1.2, "film's_change": {"furthest_move": "Zn by 1.18 Å", "move_over_0.5_Å": "2 Zn and 1 In", "bonds_broken": "1 In–O and 2 Zn–O", "bonds_made": "2 Zn–O"}, "atoms_within_3.5_Å_xyz": "H 0.00 0.00 0.00; O -0.48 0.68 -0.52; O 0.29 -1.39 1.75; Zn 0.35 2.46 -0.13; O 2.55 -0.59 0.04; In -2.66 0.58 -0.04; O 0.39 -2.54 -1.25; In -0.88 0.01 -2.75; O 0.73 2.32 1.84; O -2.33 -1.33 -1.47; In 1.74 -2.50 0.36; Al -1.37 -2.02 1.88; In 2.75 0.51 -1.68; O -2.72 -0.95 1.58; O 1.27 0.03 -3.06; O -2.33 2.02 1.38; O 2.23 2.45 -0.82; Zn -1.07 1.81 2.73", "H's_wavenumbers_cm⁻¹": [3578, 901, 724], "trapped_electrons'_Kohn–Sham_level_eV": {"r²SCAN": -0.09, "HSE06": -0.58, "DD-PBE0": -1.38, "HISS": -0.99, "HSE06, relaxed": -0.71}, "formation_energy_eV": {"r²SCAN": 0.82, "HSE06": 0.69, "DD-PBE0": 0.34, "HISS": 0.59, "HSE06, relaxed": 0.64}, "of_which_the_images'_correction_in_r²SCAN_eV": 0.08, "to_add_for_a_free_energy_eV": {"for its H, against 0.05 bar of H₂": {"100 °C": 0.44}}, "relaxed_at_+1,_in_r²SCAN_at_the_lower_cutoff": {"over_the_form_given_at_+1_eV": 0.23, "film's_furthest_atom_from_its_first_place_Å": 0.37}}], "level_(+1/−1)_from_the_conduction_edge_eV": {"r²SCAN": 0.87, "HSE06": 0.79, "DD-PBE0": 0.41, "HISS": 0.5, "HSE06, relaxed": 0.74}, "that_level_with_each_form_at_−1_eV": {"searched as H⁻ on metal": {"r²SCAN": 0.87, "HSE06": 0.79, "DD-PBE0": 0.41, "HISS": 0.5, "HSE06, relaxed": 0.75}, "searched as a hydroxyl beside two trapped electrons": {"r²SCAN": 0.89, "HSE06": 0.79, "DD-PBE0": 0.43, "HISS": 0.62, "HSE06, relaxed": 0.74}}, "stable_charge_at_the_conduction_edge,_before_any_hop": {"r²SCAN": "+1", "HSE06": "+1", "DD-PBE0": "+1", "HISS": "+1", "HSE06, relaxed": "+1"}, "those_methods_agree_on_it": true, "notes": ["At charge +1, the film doesn't go back once the defect is undone, but in r²SCAN stays 0.21 eV over where it began.", "At charge 0, in relaxed HSE06, the electrons lie in the conduction band, so there is no value.", "At charge 0, the program warns of gap_may_close in relaxed HSE06.", "At charge 0, relaxing in HSE06 led to another structure, with a move of 1.8 Å, so that has no value.", "In the second form at −1, in r²SCAN, the highest filled level lies over the conduction edge or within 0.3 eV of it, so in a larger cell the band may take its electrons."], "note_on_the_runs": "A run of rough relaxations has up to four, with the time of all and the steps of the longest.", "run_times": ["rough r²SCAN relaxations of a search, in our DFT code, 58 runs (154 to 155 atoms): 57 to 1,849 s each on 4 vCPUs (AMD EPYC, AMD EPYC 9755, Intel Xeon).", "relaxations with a learned potential, and not DFT, 2 runs (155 atoms): 7 s each on one shared H100.", "r²SCAN relaxation and single point, in our DFT code, 6 runs (154 to 155 atoms): 156 to 1,086 s each on 8 vCPUs (AMD EPYC, Intel Xeon).", "single points in HSE06, DD-PBE0, HISS, with the search for lower states, in our DFT code, 5 runs (154 to 155 atoms): 35 to 70 s each on one H100.", "HSE06 relaxation and single point, in our DFT code, 5 runs (154 to 155 atoms): 20 to 57 s each on one H100.", "r²SCAN force constants by finite differences, in our DFT code, 3 runs (155 atoms): 204 to 718 s each on 8 vCPUs (AMD EPYC 9755, Intel Xeon).", "the molecule H₂ in each method, in our DFT code (2 atoms): 158 s on 8 vCPUs (AMD EPYC).", "single points in r²SCAN, HSE06, DD-PBE0, HISS, with the search for lower states, in our DFT code (154 atoms): 103 s on one H100.", "single points in HSE06, with the search for lower states, in our DFT code (154 atoms): 33 s on one H100."]}